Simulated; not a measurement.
{"film": "amorphous InGaZnO₄ of low density (5.24 g/cm³)", "defect": "one added H", "method": "Plane-wave PAW DFT in VASP 6.6.1, with the potentials In_d, Ga_d_GW, Zn, O and H, at 450 eV, in a periodic amorphous cell of about 72 metal atoms, made self-consistent at the one k-point (¼, ¼, ¼). Each run begins with a rough one in PBEsol, which in a charged cell gives a BRMIX warning, as it starts from neutral atoms. Every run is a single point at a structure that r²SCAN relaxed in our DFT code, in a cell that a learned potential had quenched. A defect's structure is a minimum from a search about one site. It needn't be the lowest there, nor its charge the stable one. The cell has one defect for about 100 O, and a uniform background cancels any charge. Its O are matched to the perfect film's by the least movement, which also names any vacant site, and a distance from the defect is from the nearest of that site and its H. r²SCAN and LAK are meta-GGAs, and HSE06 is a screened hybrid. A shift is a core electron's binding energy, as XPS sees it, less its element's mean in the perfect cell. An initial-state shift has no hole, and is that of the depth of r²SCAN's 1s level, for the metals too. A shift with the hole comes from the cost in total energy of taking an electron from one atom's O 1s, In 3d, Ga 2p or Zn 2p shell and out of the cell, while the valence electrons relax, without spin, and the atoms and the other core electrons are held. That cost less the 1s level's depth is set against its mean over eight O, or two atoms of that metal, drawn at random from the perfect cell, and the difference is added to the initial-state shift. A defect's cell is aligned with the perfect one on the levels of the half of the atoms that lie furthest from the defect. The atoms described are any hydroxyl's O, the nearest metal to any H on metal and, where electrons are trapped, the nearby metal or pair of metals whose spheres gain most s electrons in r²SCAN. Beside an H, those must also match the metals that hold the electrons in our DFT code. If that leaves no O or no metal, the most changed one is added, which is that within 4 Å whose 1s level the defect moves most, up or down. In, Ga and Zn count as bonded to O within 2.65, 2.35 and 2.5 Å, and to H within 2.45, 2.2 and 2.25, and H to O within 1.3.", "film's_making": "The film is modelled by 8 cubic, periodic and stoichiometric cells of 168 atoms, with no surface and no hydrogen of their own. A learned potential cooled each from a melt, at 10 K/ps from 1,900 to 700 K, in a swollen box that it then released, which left it less dense, with wider voids. r²SCAN relaxed the cells to zero pressure, though a cube keeps a shear stress of about 1 GPa, and aged them: it put a vacancy (neutral, and +2) or a proton at each O, or a hydride beside each metal atom, relaxed, undid that and relaxed again, and kept any form that was over 0.04 eV lower with no O–O or metal–metal bond. A wider search can still find lower ones. A sputtered or ALD film isn't made so, and its structure may differ.", "known_errors": "An initial-state shift can have the wrong sign beside a defect: in our first 450 or so defects, r²SCAN's hole added 0.4 to 1.0 eV at a hydroxyl, and took 0.3 to 1.0 eV from a metal with trapped electrons, 0.2 ± 0.1 from a hydride's metal and 0.1 ± 0.2 from an O beside a vacancy. Beside a charged defect that was alone, with no free carriers, the shifts would be roughly 0.2 eV higher for each positive charge and lower for each negative one, which can be 100% of them, and that isn't added. The few drawn atoms leave the zero of the shifts with a hole unsure by about 0.04 eV, or 8% of a shift of 0.5 eV. In five defects' cells, a cutoff of 600 eV or four k-points moved r²SCAN's shifts by at most 0.01 eV, or 2% of their mean size. Between gases, such shifts were within about 5% of those of PySCF with all electrons, though each metal had only two or three gases. No larger cell was tried, and no second code has repeated a film.", "lab_check": "Against hydroxyls' measured O 1s shifts in eight crystalline hydroxides and oxyhydroxides, r²SCAN's were 14% (0.16 eV) off on average, mostly too small, which passes our bar of 25%. LAK's and HSE06's were 12% off. In amorphous InGaZnO₄, ZnGa₂O₄ and ZnAl₂O₄, seven separations of O 1s from a metal's line, less the same in that metal's own oxide, were 92% (0.23 eV) off in r²SCAN, which misses that bar, though the sources themselves scatter by 0.1 to 0.3 eV. The shifts of metal–metal bonds in GaSe and InSe had the right sign and were 33% too small, but are too few for a test. No shift at a vacancy or a hydride was checked.", "series": "XPS shifts: added H atoms in amorphous InGaZnO₄ of low density (5.24 g/cm³)", "cell": {"name": "cell 4, site 95", "atoms_with_no_defect": "In24 Ga24 Zn24 O96", "side_Å": 13.5, "film's_density_g/cm³": 5.24}, "charge": "+1", "hydrogen_is": "a hydroxyl", "atoms_within_4_Å_of_the_defect_or_described_below,_by_their_numbers_in_this_cell,_xyz_in_Å": "H 168: 0.00 0.00 0.00; O 105: -0.26 -0.44 -0.82; O 117: -0.11 1.53 1.83; O 123: 1.15 -1.17 1.88; In 20: -2.03 0.35 -1.65; Zn 56: -0.39 -0.25 2.67; Zn 70: -0.43 -2.62 -0.64; Zn 67: 1.31 -0.73 -2.29; O 73: -2.45 1.88 -0.14; O 165: -2.01 -1.19 2.14; O 91: 2.79 1.24 0.88; Ga 26: -1.45 2.66 1.26; Ga 45: 2.83 -0.43 1.72; Zn 53: 1.56 2.39 1.76; O 95: 3.03 -0.28 -1.68; O 126: 0.62 -2.56 -2.32; O 139: -2.32 -2.78 -0.34; O 94: 0.65 -3.62 0.60; Ga 29: 3.43 1.35 -0.83; In 17: -3.57 -1.31 0.73; O 87: 1.20 0.61 -3.67; Ga 30: 1.15 -2.99 2.24", "atoms": [{"line": "O 1s of atom 105", "is": "a hydroxyl's O", "neighbours_(and_how_many_O_each_metal_has)": "In at 2.11 Å (5 O), Zn at 2.17 Å (4 O), Zn at 2.19 Å (4 O); H at 0.973 Å", "from_the_defect_Å": 0.97, "in_the_perfect_film": "In at 2.05 Å (5 O), Zn at 2.06 Å (4 O), Zn at 2.06 Å (4 O), Zn at 2.09 Å (4 O)", "moved_from_there_Å": 0.18, "initial-state_shift_in_r²SCAN_eV": 1.41, "of_which_the_change_from_the_perfect_film_eV": 1.18, "shift_with_the_hole_eV": {"r²SCAN": 2.01, "LAK": 2.14, "HSE06": 2.06}}, {"line": "Zn 2p of atom 56", "is": "the most changed metal within 4 Å", "neighbours": "O at 1.94, 1.96, 1.99 and 2.12 Å; nearest metal Zn at 3.07 Å", "from_the_defect_Å": 2.71, "in_the_perfect_film": "O at 1.94, 1.95, 1.95 and 2.06 Å; nearest metal Zn at 3.14 Å", "moved_from_there_Å": 1.34, "initial-state_shift_in_r²SCAN_eV": 0.07, "of_which_the_change_from_the_perfect_film_eV": 0.45, "shift_with_the_hole_eV": {"r²SCAN": 0.14, "LAK": 0.18, "HSE06": 0.16}}], "other_atoms_within_4_Å": {"columns": "the atom (and its neighbours), its distance from the defect in Å, its initial-state shift in r²SCAN, and the change in that from the perfect film, in eV", "rows": ["O 117 (GaZn2) 2.39 0.40 0.35", "O 123 (Ga2Zn) 2.50 0.07 0.09", "In 20 (5 O) 2.64 0.63 0.31", "Zn 70 (4 O) 2.73 0.15 0.28", "Zn 67 (4 O) 2.74 -0.02 0.21", "O 73 (InGa2) 3.09 0.47 0.23", "O 165 (In2Zn2, was In2Zn) 3.17 -0.15 0.19", "O 91 (Ga2Zn) 3.17 0.40 -0.02", "Ga 26 (4 O) 3.28 0.18 0.21", "Ga 45 (4 O) 3.34 0.01 0.05", "Zn 53 (3 O) 3.35 0.95 0.16", "O 95 (InGaZn) 3.47 -0.19 0.05", "O 126 (GaZn3) 3.51 0.24 0.23", "O 139 (In2Zn) 3.63 0.07 0.03", "O 94 (Ga2Zn) 3.72 -0.10 0.09", "Ga 29 (4 O) 3.78 -0.01 0.01", "In 17 (5 O) 3.87 0.31 0.09", "O 87 (InGaZn) 3.91 -0.32 0.14", "Ga 30 (4 O) 3.91 -0.12 0.02"]}, "initial-state_shifts_in_r²SCAN_of_the_cell's_95_O_other_than_a_hydroxyl's": {"mean_change_from_the_perfect_film_of_the_10_within_4_Å_eV": 0.14, "greatest_eV": {"here": 0.93, "at_the_same_sites_in_the_perfect_film": 0.77}, "number_over_+0.8_eV": {"here": 1, "at_the_same_sites_in_the_perfect_film": 0}}, "rough_addition_to_the_shifts_beside_the_defect_if_it_were_alone,_with_no_background_or_free_carriers,_as_a_point_charge_in_the_film's_calculated_static_permittivity_eV": 0.25, "mean_seconds_for_one_hole_on_16_vCPUs,_with_the_last_two_starting_from_r²SCAN's_orbitals": {"the start in PBEsol": 331, "r²SCAN": 568, "LAK": 686, "HSE06": 2757}, "run_times": ["r²SCAN ground state, with core levels and field gradients, in VASP, 2 runs (168 to 169 atoms): 653 to 655 s each on 16 vCPUs (AMD EPYC, Intel Xeon).", "single points with a core hole in r²SCAN, then LAK, then HSE06, in VASP, 2 runs (169 atoms): 3,803 to 4,883 s each on 16 vCPUs (AMD EPYC, Intel Xeon).", "LAK ground state, with core levels and field gradients, in VASP (169 atoms): 1,372 s on 16 vCPUs (Intel Xeon).", "HSE06 ground state, with core levels and field gradients, in VASP (169 atoms): 3,300 s on 16 vCPUs (AMD EPYC)."]}